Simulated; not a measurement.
{"formula": "Bi6Cu3S10I", "space_group": "Pnma", "property": "an insulator's band gap by Slater's half-occupation idea, a semilocal stand-in for GW", "method": {"name": "the DFT-1/2 method, starting from the crystal as relaxed in r²SCAN", "program": "VASP 6.6.1; Quantum ESPRESSO 7.5 for the free atoms' tabulated potentials", "run_in": "PBEsol-1/2", "in_general": "Ferreira, Marques and Teles's method (2008) adds to PBEsol the change in an atom's potential on losing half an electron, cut off to give the widest gap. It is self-consistent, without spin–orbit coupling. Against Tran and Blaha's measured gaps (2017), ours average 0.3 eV too wide for 32 semiconductors (at worst 1.0), and too narrow for five wide-gap oxides (0.5), seven wide-gap halides (1.0), and copper(I) oxide and halides (0.9). Quantum ESPRESSO's atomic code gives that change in the potential, and VASP the levels. Our own scripts trim the change, add it to the PAW data, choose the shells and radii, and find the band edges.", "caveats": ["The compounds of copper(I) that we compared with measurement have much Cu d at the top too. On average the gaps of three halides and an oxide came out 0.9 eV too narrow, and those of six chalcopyrites with S, Se or Te 0.3 eV.", "Its base functional and its rule for d shells were kept here partly because the alternatives overshot measured gaps further, and this crystal may have been among those compared."]}, "notes": ["In plain PBEsol, the valence top's projection on the atoms' orbitals is 54% Cu d and 34% S p. Half an electron was taken from each of Cu 3d and S 3p."], "structure": {"cell": {"a": 17.615, "b": 4.001, "c": 27.487}, "sites": [["Bi", "4c", 0.0132, 0.25, 0.1483], ["Bi", "4c", 0.1341, 0.25, 0.7413], ["Bi", "4c", 0.2427, 0.25, 0.3441], ["Bi", "4c", 0.339, 0.25, 0.0744], ["Bi", "4c", 0.4013, 0.25, 0.507], ["Bi", "4c", 0.4547, 0.25, 0.9374], ["Cu", "4c", 0.0528, 0.25, 0.3124], ["Cu", "4c", 0.3178, 0.25, 0.6146], ["Cu", "4c", 0.3394, 0.25, 0.7505], ["S", "4c", 0.0311, 0.25, 0.9473], ["S", "4c", 0.0817, 0.25, 0.5121], ["S", "4c", 0.1341, 0.25, 0.0783], ["S", "4c", 0.1468, 0.25, 0.8365], ["S", "4c", 0.1955, 0.25, 0.6344], ["S", "4c", 0.2401, 0.25, 0.249], ["S", "4c", 0.3788, 0.25, 0.83], ["S", "4c", 0.4, 0.25, 0.6792], ["S", "4c", 0.4716, 0.25, 0.2516], ["S", "4c", 0.4775, 0.25, 0.1154], ["I", "4c", 0.2514, 0.25, 0.9545]], "relaxed_in": "r²SCAN", "starting_structure": "a measured one from the Crystallography Open Database"}, "values": {"band_gap_in_PBEsol-1/2_in_eV": 1.46, "excess_of_the_least_direct_gap_over_the_band_gap_in_PBEsol-1/2_in_eV": 0}, "notes_on_the_results": {"notes": ["Band gap in PBEsol-1/2, by VASP, on the structure that r²SCAN gave: 1.46 eV, direct, at Γ.", "The radii were scanned on a coarser k-mesh, where plain PBEsol gives a gap of 0.53 eV. Each shell was scanned with the other kept shells corrected. With Cu 3d's potential cut off at 1.25, 1.47 and 1.71 Å, the gap is 1.44, 1.46 and 1.44 eV, against 0.80 without it, so 1.47 Å was taken. With S 3p's potential cut off at 1.52, 1.78 and 2.08 Å, the gap is 1.38, 1.46 and 1.40 eV, against 0.88 without it, so 1.79 Å was taken, at the peak of a curve through those.", "With the correction, the projection is 54% Cu d and 32% S p at the valence top, and 59% Bi p and 12% S p at the conduction bottom. The compounds of copper(I) that we compared with measurement have much Cu d at the top too. On average the gaps of three halides and an oxide came out 0.9 eV too narrow, and those of six chalcopyrites with S, Se or Te 0.3 eV. Spin–orbit coupling, which is left out, would lower a bottom of Bi p and narrow the gap.", "Band gap in r²SCAN itself, by our DFT code in the ground state: 0.77 eV, direct, at Γ."]}, "run_times": {"this_calculation": ["VASP, PBEsol-1/2 ground state and band-edge search, with the coarser runs that choose the correction (80 atoms, 12 k-points): 6.9 h on 60 vCPUs (AMD EPYC)."]}}